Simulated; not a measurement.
{"subject": "a clean grain boundary", "material": "Cu (fcc)", "boundary": "Σ53 (6-41)[11-2] symmetric tilt boundary", "method": "Plane-wave PAW DFT in our DFT code, at 0 K, without vibrations or spin–orbit coupling. The cell is a periodic bicrystal of 98 atoms, with two equivalent boundaries about 12 Å apart. r²SCAN relaxed its atoms (to 0.01 eV/Å, from a shaken start in place of the program's test for saddles) and its third vector, with the other two held at r²SCAN's bulk lattice. The boundary's energy is the bicrystal's excess over the perfect crystal, on the same k-points in the plane. The work of separation is the energy to part one boundary into two faces in the same repeat, so it has no plastic work and no larger reconstruction. The faces are as the cut leaves them, and may keep part of the boundary. r²SCAN relaxed the faces on a coarser mesh, and their energy is on the bicrystal's. The values in PBEsol and RPBE are single points on r²SCAN's structures, scaled evenly to each method's own bulk volume. The bicrystal's mesh has 68 k-points, a Gaussian smearing of 0.15 eV is extrapolated to none, and the smooth cutoff's middle is 450 eV in r²SCAN, 450 eV in PBEsol and 450 eV in RPBE. The search for lower electronic states was on for these energies.", "search": "Potentials only proposed the structures. 950 trials, many with annealing, varied the grains' slide and the boundary's number of atoms, in repeats of up to 2 coincidence cells. Most ran on the learned potential NEP89, and the learned potential PET-MAD ranked the best. The first two searches, which were independent, ended on the same energy. r²SCAN relaxed 3 candidates, and this is the lowest that ended soundly, or the simplest within 0.003 J/m² plus 0.7% of it. The cut is the weakest that the potential found among 91 flat and wavy ones, with the two weakest compared in r²SCAN.", "lab_check": "This sort missed its lab check, of clean boundaries in metals. The median of three of our higher-energy boundaries stood for a polycrystal. The energies were measured hot, and ours are at 0 K. Works of separation are unchecked.", "our_tests": "These are of samples from all our crystals. Of 62 boundaries searched again, about three times as long and from other seeds, 4 fell by 3 to 5% in energy and no other by over 1%. In 30, grains 1.7 times as thick changed the energy by 1.3% on average (at most 6.5%), and the excess volume by 0.03 Å (10% of its mean). Relaxing 13 again, with no symmetry and the program's own tolerances and test for saddles, left 12 within 0.5%, while one grain of the other transformed. On six, VASP's r²SCAN was within 3% of our DFT code's in the work of separation, and in the energy within 4%, or 0.003 J/m² for a twin of 0.02.", "doubts": ["Some of these results are doubtful; see the notes after them."], "geometry": {"relation": "The upper grain is the lower one turned by 180° about the boundary's normal.", "disorientation_deg": 27.5, "lower_grain's_directions": {"x": "[11-2]", "y": "[7 13 10]"}, "r²SCAN_lattice_constants_A": [3.576, 3.576, 3.576], "in_series": ["symmetric tilt about [11-2], at 27.5° (the tilt angle, which is 0° on (1-10))"]}, "boundary_energy_J_m2": {"r²SCAN": 0.781, "PBEsol": 0.809, "RPBE": 0.632}, "work_of_separation_J_m2": {"r²SCAN": 3.1, "PBEsol": 3.27, "RPBE": 2.19}, "agreement": "The methods agree on the sign of the boundary's energy, and span 23% of r²SCAN's value. The methods agree on the sign of the work of separation, and span 35% of r²SCAN's value.", "r²SCAN_form": {"about": "A bond joins atoms within 3.05 Å. An atom is disturbed if its nearest shells, of twelve or more atoms, lie, as a root mean square, over a tenth of the shortest bond from their places in either grain. A hole's radius is the distance from its middle to the nearest nucleus. Counts are for one boundary.", "excess_volume_A3_per_A2": 0.27, "repeat_in_coincidence_cells": 1, "repeat's_area_A2": 46.5, "the_boundary's_plane_is": "a mirror", "disturbed_atoms_per_nm2": 58.0, "net_bonds_missing_per_nm2": 0.0, "bonds_cut_in_separation_per_nm2": 66.6, "shortest_distances_A": {"bicrystal": {"Cu–Cu": 2.36}, "bulk": {"Cu–Cu": 2.53}}, "roomiest_hole's_radius_A": {"bicrystal": 1.82, "bulk": 1.79}}, "r²SCAN_sites": {"about": "The 12 most disturbed of the boundary's unlike sites, and then the bulk's.", "columns": ["element", "height_over_the_boundary_A", "in_each_repeat", "bonds", "shortest_bond_A", "mean_bond_A", "voronoi_volume_A3", "bader_charge_e"], "rows": [["Cu", 0.0, 1, 12, 2.38, 2.56, 11.5, -0.03], ["Cu", 0.0, 1, 12, 2.37, 2.54, 11.3, -0.02], ["Cu", 0.0, 1, 12, 2.43, 2.65, 13.0, 0.04], ["Cu", 0.0, 1, 12, 2.43, 2.58, 12.2, 0.03], ["Cu", 0.0, 1, 12, 2.5, 2.57, 12.0, 0.01], ["Cu", 1.18, 2, 12, 2.36, 2.54, 11.3, -0.02], ["Cu", 1.18, 2, 11, 2.37, 2.5, 11.4, -0.03], ["Cu", 1.33, 2, 13, 2.44, 2.62, 12.1, 0.03], ["Cu", 1.46, 2, 13, 2.44, 2.67, 12.8, 0.03], ["Cu", 1.29, 2, 12, 2.49, 2.56, 11.9, 0.0], ["Cu", 2.37, 2, 11, 2.37, 2.49, 11.3, -0.02], ["Cu", 2.37, 2, 11, 2.38, 2.5, 11.4, -0.03], ["Cu", "bulk", null, 12, 2.53, 2.53, 11.4, 0.0]]}, "r²SCAN_other_forms": [{"repeat_in_coincidence_cells": 1, "boundary_energy_J_m2": 0.801, "excess_volume_A3_per_A2": 0.27}, {"repeat_in_coincidence_cells": 1, "boundary_energy_J_m2": 0.801, "excess_volume_A3_per_A2": 0.27}], "r²SCAN_structure": {"about": "The relaxed bicrystal, in Cartesian Å. One boundary lies at z = 12.30, and the other at about 0.", "cell": [[4.379, 0.0, 0.0], [-1.46, 10.627, 0.0], [0.0, 0.0, 24.6]], "atoms": ["Cu 1.30 0.90 0.00", "Cu 1.93 5.20 0.00", "Cu 2.45 9.49 0.00", "Cu 0.23 3.08 0.00", "Cu 0.79 7.35 0.00", "Cu 3.00 7.31 1.18", "Cu 2.44 3.04 1.18", "Cu 0.27 9.43 1.29", "Cu -0.27 5.14 1.33", "Cu 3.45 0.84 1.46", "Cu 0.87 7.18 2.37", "Cu 0.32 2.90 2.37", "Cu 2.46 9.27 2.58", "Cu 1.90 4.98 2.64", "Cu 1.19 0.66 2.86", "Cu 3.12 6.98 3.55", "Cu 2.57 2.67 3.55", "Cu 0.28 9.04 3.84", "Cu -0.30 4.74 3.91", "Cu 3.33 0.42 4.20", "Cu 0.98 6.72 4.74", "Cu 0.42 2.40 4.75", "Cu 2.47 8.78 5.10", "Cu 1.89 4.46 5.15", "Cu 1.11 0.14 5.50", "Cu 3.20 6.45 5.94", "Cu 2.63 2.13 5.97", "Cu 0.29 8.50 6.33", "Cu -0.28 4.18 6.36", "Cu 1.81 10.49 6.80", "Cu 1.03 6.16 7.15", "Cu 0.45 1.85 7.20", "Cu 2.50 8.22 7.55", "Cu 1.94 3.90 7.56", "Cu -0.41 10.21 8.10", "Cu 3.22 5.89 8.39", "Cu 2.64 1.58 8.46", "Cu 0.35 7.96 8.75", "Cu -0.20 3.65 8.75", "Cu 1.73 9.97 9.44", "Cu 1.02 5.65 9.66", "Cu 0.46 1.36 9.72", "Cu 2.60 7.72 9.93", "Cu 2.05 3.45 9.93", "Cu -0.53 9.79 10.84", "Cu 3.19 5.49 10.97", "Cu 2.65 1.20 11.01", "Cu 0.48 7.58 11.12", "Cu -0.08 3.32 11.12", "Cu 1.62 9.72 12.30", "Cu 0.99 5.43 12.30", "Cu 0.47 1.14 12.30", "Cu 2.69 7.55 12.30", "Cu 2.13 3.28 12.30", "Cu -0.08 3.32 13.48", "Cu 0.48 7.58 13.48", "Cu 2.65 1.20 13.59", "Cu 3.19 5.49 13.63", "Cu -0.53 9.79 13.76", "Cu 2.05 3.45 14.67", "Cu 2.60 7.72 14.67", "Cu 0.46 1.36 14.88", "Cu 1.02 5.65 14.94", "Cu 1.73 9.97 15.16", "Cu -0.20 3.65 15.85", "Cu 0.35 7.96 15.85", "Cu 2.64 1.58 16.14", "Cu 3.22 5.89 16.21", "Cu -0.41 10.21 16.50", "Cu 1.94 3.90 17.04", "Cu 2.50 8.22 17.05", "Cu 0.45 1.85 17.39", "Cu 1.03 6.16 17.45", "Cu 1.81 10.49 17.80", "Cu -0.28 4.18 18.24", "Cu 0.29 8.50 18.27", "Cu 2.63 2.13 18.63", "Cu 3.20 6.45 18.66", "Cu 1.11 0.14 19.10", "Cu 1.89 4.46 19.45", "Cu 2.47 8.78 19.50", "Cu 0.42 2.40 19.85", "Cu 0.98 6.72 19.86", "Cu 3.33 0.42 20.40", "Cu -0.30 4.74 20.69", "Cu 0.28 9.04 20.75", "Cu 2.57 2.67 21.04", "Cu 3.12 6.98 21.05", "Cu 1.19 0.66 21.74", "Cu 1.90 4.98 21.96", "Cu 2.46 9.27 22.02", "Cu 0.32 2.90 22.23", "Cu 0.87 7.18 22.23", "Cu 3.45 0.84 23.14", "Cu -0.27 5.14 23.27", "Cu 0.27 9.43 23.31", "Cu 2.44 3.04 23.42", "Cu 3.00 7.31 23.42"]}, "notes_on_the_results": {"doubts": ["With all its atoms free, the cleaved cell's thin grains or its second boundary changed, and r²SCAN's work of separation was 2.47 J/m². So the half of it around that boundary was held, which can leave the work a few per cent high.", "On the final mesh the cleaved cell has a force of 0.3 eV/Å left, counting its held atoms.", "The grains are distorted even in their middles (an atom's neighbours lie up to 0.19 Å from their places), so the two boundaries interact. ", "Its other forms may differ from it only in their grains' thickness."]}, "run_times": ["search for the boundary's low forms, on the learned potential NEP89 (in LAMMPS) and the learned potential PET-MAD, 2 runs: 377 to 378 s each on 16 vCPUs (AMD EPYC).", "r²SCAN relaxation of the bulk, in our DFT code (1 atoms): 13 s on 16 vCPUs (AMD EPYC).", "r²SCAN relaxation of one form of the boundary, with single points of it and of the perfect crystal, in our DFT code, 3 runs (94 to 98 atoms): 429 to 535 s each on 16 vCPUs (AMD EPYC).", "r²SCAN single points of the bicrystal and the perfect crystal, in our DFT code, 3 runs (94 to 98 atoms): 1,030 to 1,216 s each on 16 vCPUs (AMD EPYC, Intel Xeon).", "search for the weakest cut, on the learned potential PET-MAD, 2 runs (98 atoms): 105 to 208 s each on 16 vCPUs (AMD EPYC).", "r²SCAN relaxation and single point of the cleaved cell, in our DFT code, 3 runs (98 atoms): 795 to 978 s each on 32 vCPUs (AMD EPYC, Intel Xeon).", "PBEsol relaxation of the bulk, in our DFT code (1 atoms): 12 s on 16 vCPUs (AMD EPYC).", "PBEsol single points of the bicrystal and the perfect crystal, in our DFT code (98 atoms): 667 s on 16 vCPUs (AMD EPYC).", "PBEsol single point of the cleaved cell, in our DFT code (98 atoms): 393 s on 32 vCPUs (AMD EPYC).", "RPBE relaxation of the bulk, in our DFT code (1 atoms): 13 s on 16 vCPUs (AMD EPYC).", "RPBE single points of the bicrystal and the perfect crystal, in our DFT code (98 atoms): 734 s on 16 vCPUs (Intel Xeon).", "RPBE single point of the cleaved cell, in our DFT code (98 atoms): 388 s on 32 vCPUs (AMD EPYC)."]}